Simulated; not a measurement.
{"formula": "NiRh3Pt12", "space_group": "P4/mmm", "property": "relaxed structure and formation energy", "method": {"name": "r²SCAN", "program": "dft", "known_error": "On magnetic metals in our tests, it missed measured formation enthalpies by 0.08 eV per atom and volumes by 2% on average. Its competing phases and elements may have used any of our builds. Put on one zero, their energies agreed within 0.13 meV per atom in nine of ten, but about one magnetic run in fifty ended in another state."}, "notes": ["A learned potential took the relaxation's first steps, and DFT finished it. No distortion of lower symmetry was looked for, except any that an order of spins or orbitals brings, so the crystal may be unstable against one.", "The values with spin–orbit coupling rest on a further run, with no atom moved and the spins started along c. All the others leave it out.", "The hull is built from a list of measured and predicted phases of these elements, in the same method. Most of those were relaxed by a learned potential and then loosely by DFT, which in a few left the potential's cell as it was.", "In our tests the cohesive energies of 22 transition metals missed by 0.4 eV per atom on average, and a compound carries its elements' errors in proportion.", "The states at the Fermi level are averaged over about 0.1 eV.", "A label such as Rh1 counts that element's sites, in the structure's order.", "The formation energy is relative to ferromagnetic fcc Ni, fcc Rh and fcc Pt.", "Our list of phases has no other structure of this formula, so none was compared.", "The magnetic orders were compared without spin–orbit coupling, which is strong on Rh, and can change which is lowest.", "r²SCAN can give a metal moments that are too large, or that the real one lacks, and can choose the wrong order."], "values": {"formation_energy_eV_per_atom": -0.035, "energy_above_hull_meV_per_atom": 10, "cohesive_energy_eV_per_atom": 5.61, "band_gap_eV": 0.0, "states_at_fermi_level_per_eV_per_atom": 1.29, "unenhanced_sommerfeld_coefficient_mJ_per_K2_per_mol_of_atoms": 3.03, "density_g_per_cm3": 19.01, "volume_Å3_per_atom": 14.79, "magnetic_order": "ferromagnetic", "kind_of_order_is_decided_in_this_method": true, "net_moment_μB_per_formula_unit": 7.73, "formation_energy_with_spin_orbit_eV_per_atom": -0.036, "band_gap_with_spin_orbit_eV": 0.0, "states_at_fermi_level_with_spin_orbit_per_eV_per_atom": 1.27, "dimensions_of_bonding": 3, "is_polar": false, "nearest_neighbours_Å": {"Ni–Pt": 2.72, "Pt–Pt": 2.72, "Rh–Pt": 2.75}, "neighbours": {"Ni": "12 Pt (8 at 2.72 and 4 at 2.75 Å) [cuboctahedron]", "Rh1 and Rh2": "12 Pt at 2.75 to 2.78 Å [cuboctahedron]", "Pt1": "8 Pt at 2.72 Å and 4 Ni at 2.75 Å [cuboctahedron]", "Pt2, Pt3 and Pt5": "4 Rh at 2.75 to 2.77 Å and 8 Pt at 2.75 to 2.77 Å [cuboctahedron]", "Pt4": "2 Ni at 2.72 Å, 8 Pt (2 at 2.72, 4 at 2.75 and 2 at 2.76 Å) and 2 Rh at 2.78 Å [cuboctahedron]"}, "shortest_distances_of_other_pairs_Å": {"Ni–Rh": 3.88, "Ni–Ni": 3.89, "Rh–Rh": 3.89}, "lowest_mixture_of_other_formulas": [{"formula": "RhPt3", "space_group": "I4/mmm", "share_of_atoms": 0.625, "formation_energy_eV_per_atom": -0.025, "structure_is_from": "the Materials Project"}, {"formula": "Ni2Pt7", "space_group": "P-31m", "share_of_atoms": 0.281, "formation_energy_eV_per_atom": -0.093, "structure_is_from": "Alexandria"}, {"formula": "RhPt2", "space_group": "Immm", "share_of_atoms": 0.094, "formation_energy_eV_per_atom": -0.028, "structure_is_from": "Alexandria"}], "energy_above_that_mixture_meV_per_atom": 10}, "structure": {"cell": {"a": 3.894, "c": 15.606}, "sites": [["Ni", "1a", 0, 0, 0], ["Rh", "1b", 0, 0, 0.5], ["Rh", "2g", 0, 0, 0.2487], ["Pt", "1c", 0.5, 0.5, 0], ["Pt", "1d", 0.5, 0.5, 0.5], ["Pt", "2h", 0.5, 0.5, 0.2477], ["Pt", "4i", 0, 0.5, 0.1219], ["Pt", "4i", 0, 0.5, 0.3742]], "relaxed_in": "r²SCAN", "before_relaxation": {"source": "a calculated one from the Alexandria database", "space_group": "P4/mmm", "cell": {"a": 3.926, "c": 15.762}, "sites": [["Ni", "1a", 0, 0, 0], ["Rh", "1b", 0, 0, 0.5], ["Rh", "2g", 0, 0, 0.2489], ["Pt", "1c", 0.5, 0.5, 0], ["Pt", "1d", 0.5, 0.5, 0.5], ["Pt", "2h", 0.5, 0.5, 0.2469], ["Pt", "4i", 0, 0.5, 0.1213], ["Pt", "4i", 0, 0.5, 0.3739]]}}, "run_times": {"relaxation_and_ground_state": ["The learned potential PET-OMat, first guess at the structure, which DFT may not use (16 atoms): 8 s on 4 vCPUs (Intel Xeon).", "r²SCAN single point, 3 runs (16 atoms, spin-polarised): from 58 s (32 k-points) to 2.0 min (196 k-points, light settings) on 4 vCPUs (Intel Xeon), summing to 5.0 min.", "r²SCAN single point, 5 runs (spin-polarised): from 59 s (32 atoms, 128 k-points, light settings) to 4.5 min (16 atoms, 196 k-points, light settings) on 16 vCPUs, summing to 14 min.", "r²SCAN single point, 2 runs (16 atoms, 864 k-points, spin-polarised): 5.9 to 8.2 min each on 32 vCPUs (Intel Xeon).", "r²SCAN relaxation, 2 runs (16 atoms, 196 k-points, spin-polarised, 4 steps): 30 to 31 s each on 16 vCPUs (Intel Xeon).", "r²SCAN single point, 5 runs (16 atoms, light settings): from 24 s (196 k-points) to 3.0 min (196 k-points, spin-polarised) on 4 vCPUs (Intel Xeon), summing to 6.7 min.", "r²SCAN single point, 7 runs (spin-polarised): from 20 s (16 atoms, 256 k-points, light settings) to 1.9 min (32 atoms, 128 k-points, light settings) on 16 vCPUs, summing to 5.6 min.", "r²SCAN relaxation, 3 runs (16 atoms, spin-polarised): from 2.4 min to 15 min (both of those: 196 k-points, 5 steps) on 16 vCPUs, summing to 21 min.", "r²SCAN relaxation (16 atoms, 864 k-points, spin-polarised, 4 steps): 16 min on 32 vCPUs (Intel Xeon).", "r²SCAN single point with band energies (16 atoms, 864 k-points, bands at 111 k-points, spin-polarised): 1.9 min on 16 vCPUs (Intel Xeon).", "r²SCAN single point with density of states (16 atoms, 98 k-points, 784-point k-mesh for the density of states, spin-polarised): 37 s on 16 vCPUs (Intel Xeon).", "r²SCAN+SOC single point with density of states (16 atoms, 98 k-points, 784-point k-mesh for the density of states): 63 s on 16 vCPUs (AMD EPYC).", "Together these used 29 vCPU-hours."]}}